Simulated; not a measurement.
{"formula": "La2Co2GaC", "space_group": "Immm", "property": "Bader charges", "method": {"name": "r²SCAN, with Bader's analysis of the density", "program": "our DFT code", "known_error": "In our tests on over 100 crystals, our DFT code's and VASP's mean charges of an element differed by 0.01 e in the median, and by about 0.3 e at most, in perchlorates, where our DFT code's match a calculation with all the electrons."}, "notes": ["A Bader charge is not an oxidation state: in a salt it's usually smaller, and in an alloy it also counts how the atoms share the space.", "Our own script averages the atoms' charges, and gives any maximum of the density on a bond between two like atoms of a non-metal or metalloid to those atoms.", "Electrons between the atoms, as in an electride, count as an atom's unless the density has a maximum there."], "caution": "The crystal's structure or ground state is in some doubt; see the notes after the results.", "structure": {"cell": {"a": 4.203, "b": 6.006, "c": 8.989}, "sites": [["La", "4i", 0, 0, 0.31], ["Co", "4g", 0, 0.2053, 0], ["Ga", "2b", 0, 0.5, 0.5], ["C", "2d", 0.5, 0, 0.5]], "relaxed_in": "r²SCAN", "starting_structure": "a calculated one, made by putting other elements into a structure from the Materials Project or the Crystallography Open Database and relaxing it with the learned potential PET-OMat"}, "values": {"mean_charges_e": {"La": 1.43, "Co": -0.46, "Ga": -0.54, "C": -1.38}, "mean_basin_volumes_Å3": {"La": 22.9, "Co": 16.4, "Ga": 21.5, "C": 13.3}}, "ground_state": {"method": "r²SCAN", "program": "our DFT code", "energy_above_hull_meV_per_atom": 0, "magnetic_order": "antiferromagnetic"}, "notes_on_the_results": {"notes": ["The remaining notes are on the crystal's structure and ground state.", "DFT often gives a metal weak moments that the real one lacks, so this one's may not be real."]}, "run_times": {"this_property": ["Our DFT code, r²SCAN single point with Bader charges (12 atoms, 384 k-points, spin-polarised): 1.7 min on 16 vCPUs (AMD EPYC)."]}}